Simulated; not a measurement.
{"formula": "NbON", "space_group": "C2/m", "property": "effective masses", "method": {"name": "r²SCAN without spin–orbit coupling or phonons, as the bare bands' conductivity masses, averaged over each edge's carriers at 300 K", "program": "The DFT code and BoltzTraP2 26.3.1", "known_error": "In our tests against HSE06 with spin–orbit coupling, r²SCAN's mean masses were 8% off for the electrons of 12 semiconductors and 13% off for the holes of nine, which were mostly too light."}, "notes": ["A carrier's mass is the harmonic mean over directions.", "The distance to the next band is the least at one k-point, among the states within 0.1 eV of the edge.", "Values are capped at 50 mₑ. A heavier mass is only rough, and the interpolation's noise can make it far too light.", "Coordinates of k are in the reciprocal axes of the conventional cell.", "The remaining notes are on the crystal's structure and ground state.", "The gap in r²SCAN is typically 20 to 30% too narrow, by our tests."], "values": {"electron_mass_mₑ": 1.7, "electron_masses_by_direction_mₑ": {"along b": 0.75, "at 19° from c": 3.8, "at 19° from the normal to the bc plane": 5.7}, "electron_density_of_states_mass_mₑ": 3.3, "effective_density_of_conduction_states_at_300_K_per_cm3": 1.5e+20, "conduction_bottom_at": "near k = (0.85, 0, −0.22)", "distance_to_the_next_conduction_band_eV": 0.14, "hole_mass_mₑ": 1.2, "hole_masses_by_direction_mₑ": {"along b": 0.56, "along c": 1.3, "normal to the bc plane": "over 50"}, "hole_density_of_states_mass_mₑ": 2.8, "effective_density_of_valence_states_at_300_K_per_cm3": 1.2e+20, "valence_top_at": "zone-boundary point k = (1, 0, −0.5)", "distance_to_the_next_valence_band_eV": 0.29}, "structure": {"cell": {"a": 12.651, "b": 3.953, "c": 6.713, "beta": 106.41}, "sites": [["Nb", "4i", 0.1014, 0, 0.2184], ["Nb", "4i", 0.2098, 0, 0.7966], ["O", "4i", 0.0572, 0, 0.8767], ["O", "4i", 0.1242, 0, 0.513], ["N", "4i", 0.2572, 0, 0.1426], ["N", "4i", 0.3604, 0, 0.7657]], "relaxed_in": "r²SCAN", "starting_structure": "a calculated one from the Materials Project"}, "ground_state": {"method": "r²SCAN", "program": "dft", "energy_above_hull_meV_per_atom": 84, "magnetic_order": "none"}, "notes_on_the_results": {"notes": ["Holes, whose edge lies at the zone-boundary point k = (1, 0, −0.5): 0.56 mₑ along b, 1.28 along c and 240 normal to the bc plane, with a harmonic mean of 1.17. Their density-of-states mass, with all bands and valleys, is 2.83 mₑ. At the edge's own wavevector, the next band lies 0.40 eV lower. Among the states within 0.1 eV of the edge, that vertical distance falls to about 0.29 eV.", "The remaining notes are on the crystal's structure and ground state.", "The crystal lies 84 meV per atom above another structure of this formula, a measured one (COD 1525453) in space group P2_1/c."]}, "run_times": {"this_property": ["r²SCAN single point with band energies, 5 runs (12 atoms, 72 k-points): from 5 s (bands at 109 k-points) to 9 s (bands at 320 k-points) on 16 vCPUs, summing to 37 s.", "r²SCAN single point with band energies (12 atoms, 72 k-points, bands at 1 k-point): 8 s on 4 vCPUs (AMD EPYC).", "BoltzTraP2, band interpolation and Boltzmann transport (12 atoms, 5 bands, 613 irreducible k-points): 8 s on 4 vCPUs (AMD EPYC).", "Together these used 11 vCPU-minutes."]}}